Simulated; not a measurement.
{"material": "ErS on InAs(110)", "family": "metallic compounds on III–V and II–VI semiconductors", "design": {"semiconductor": "InAs", "face": "(110)", "contact": "ErS"}, "name": "ErS on InAs(110)", "semiconductor": "InAs", "semiconductor_face": "(110)", "contact": "ErS", "contact_structure": "relaxed from COD 1527342", "contact_space_group": "Fm-3m", "spin": "none, so any magnetic order is left out", "terminating_element": null, "segregated_element": null, "method": "Periodic cells of alternating semiconductor and contact, each with two interfaces and its own orientation of the contact, which takes the strain. The learned potential PET-MAD chose each cell's endings and arrangement. Our DFT code then relaxed all but the semiconductor's middle in r²SCAN (PAW, 480 eV). A barrier joins r²SCAN's Fermi level to the bulk's HSE06 band edges through the electrostatic potential in that middle, with spin–orbit coupling in the valence edge. It and the interface energy are means of the cell's two interfaces. The interface energy is against the bulk semiconductor and the strained contact, whose strain energy is the learned potential's, at the chemical potentials given, which are in the middle of any range that is left free, and against the pure element for any added atoms. That with no reservoir has each cell at the potentials that favour it least, of those that the two crystals allow. A relaxation has settled once its forces are under 0.12 eV/Å and the next step promises under 0.03 eV, or once they are under 0.35 eV/Å and two steps have gained under 0.03 eV.", "check_against_measurements": {"summary": "This method failed its comparison with measurements on such contacts. Against 47 published barriers of cleanly laid contacts on III–V crystals, nearly all pure metals and two on an antimony-covered face, it was 0.30 eV off (root mean square), and 0.19 eV too low on average. The difference between two contacts on one crystal was 0.22 eV off, which is worse than the 0.17 eV of predicting none, though the difference between two semiconductors under one metal did beat that. These compounds, the ordered alloys and interface energies are unchecked. So these values are this method's, and aren't known to be a real contact's.", "properties": {}}, "known_limit": "Where our DFT code holds a lanthanide's 4f shell in the core, it uses pslibrary's PAW files with an added f projector. That projector was set by agreement with VASP, so a repeat in VASP isn't wholly independent.", "notes": ["with one cell, the barrier is that of the arrangement found, and another search could give a different one", "arsenic's chemical potential is against its layers as r²SCAN relaxed them, which lie much further apart than in grey arsenic", "the 4f electrons of Er are held in the core, as for a trivalent atom", "every interface is clean and at 0 K; the search lets the outer 3 to 4 Å of each crystal mix, which for a reactive metal can take up most or all of the contact, as that may be only 11 Å thick", "the search is short and can miss the lowest arrangement, and the barriers have no image lowering or band bending", "the k-mesh is shifted to leave out the zone's centre, so states at a band's very edge aren't sampled; a negative barrier means that the Fermi level lies in the band, and its size is rough", "VASP supplied the band edges' small steps from the k-mesh to the true extrema, and the spin–orbit shift", "the learned potential was given Y in place of Er"], "caution": "Some of these results are doubtful; see the notes after them.", "electron_barrier_eV": -0.57, "hole_barrier_eV": 0.82, "hse06_band_gap_eV": 0.25, "interface_energy_J_per_m2": 0.38, "interface_energy_with_no_reservoir_J_per_m2": 0.69, "values_are": "means over the cells", "cells_without_a_result": 0, "barrier_standard_error_eV": 0.14, "barrier_standard_error_is": "from the 0.14 eV by which such a contact's cells usually scatter", "chemical_potentials_against_the_elements_eV": {"In": -0.39, "As": -0.39, "Er": -2.24, "S": -2.24}, "cells": [{"contact_face": "(110)", "contact_strains_percent": [-2.8, -2.8], "area_angstrom2": 79.1, "formula": "As42Er28In40S29", "electron_barrier_eV": -0.57, "hole_barrier_eV": 0.82, "interface_energy_J_per_m2": 0.38, "rough_electron_barriers_at_the_semiconductors_upper_and_lower_faces_from_the_field_in_its_middle_eV": [-0.51, -0.63], "k_mesh": [4, 4, 1], "largest_force_eV_per_angstrom": 0.045, "relaxation_settled": true, "thickest_mixed_layer_angstrom": 0.0, "contact_atoms": 57, "contact_atoms_over_3.6_angstrom_from_the_semiconductors": 43, "structure_from_the_learned_potential": {"lattice_angstrom": [[4.319, 6.108, 0.0], [-8.638, 6.108, 0.0], [-1.656, -0.27, 45.591]], "species": ["S", "Er", "Er", "S", "Er", "S", "Er", "S", "S", "S", "S", "S", "Er", "Er", "Er", "Er", "As", "In", "As", "As", "In", "As", "As", "In", "In", "In", "As", "As", "In", "As", "In", "As", "In", "As", "In", "As", "In", "As", "In", "In", "As", "In", "As", "In", "As", "In", "As", "In", "As", "In", "As", "In", "As", "In", "As", "In", "As", "In", "As", "In", "As", "In", "As", "In", "As", "In", "As", "In", "As", "In", "As", "In", "As", "In", "As", "In", "In", "As", "In", "As", "As", "In", "In", "As", "In", "As", "As", "In", "As", "As", "In", "In", "As", "In", "In", "As", "As", "As", "Er", "S", "Er", "Er", "Er", "S", "S", "S", "S", "S", "S", "Er", "Er", "Er", "Er", "S", "S", "Er", "Er", "Er", "Er", "S", "S", "S", "S", "Er", "Er", "Er", "Er", "S", "S", "S", "S", "Er", "Er", "Er", "Er", "S", "S", "S", "S"], "cartesian_positions_angstrom": [[-3.346, 7.785, -18.859], [-1.196, 6.306, -18.799], [-3.402, 3.209, -18.784], [-5.551, 4.73, -18.746], [-7.681, 6.285, -18.618], [-1.239, 1.678, -18.538], [-5.456, 9.252, -18.465], [1.012, 4.768, -18.506], [-2.318, 4.777, -16.975], [-6.579, 7.688, -16.636], [-0.326, 7.916, -16.724], [-4.358, 10.874, -16.587], [-0.1, 3.2, -16.512], [1.98, 6.323, -16.377], [-1.62, 10.292, -15.942], [-1.836, 6.341, -14.859], [0.589, 4.84, -14.293], [-2.163, 2.697, -14.173], [-3.11, 8.746, -14.123], [-3.975, 4.676, -14.039], [-5.496, 9.826, -13.285], [-2.237, 7.668, -12.041], [-6.494, 7.605, -12.007], [4.225, 6.054, -11.898], [0.117, 6.179, -11.897], [-4.381, 6.016, -11.83], [-2.104, 1.634, -11.77], [0.025, 4.608, -9.775], [-6.497, 9.07, -9.768], [-4.326, 10.645, -9.718], [-2.146, 9.174, -9.727], [-4.326, 4.584, -9.654], [-2.152, 3.125, -9.616], [-2.151, 7.619, -7.592], [0.02, 6.11, -7.56], [-6.499, 7.638, -7.562], [-4.309, 12.189, -7.551], [2.184, 7.624, -7.544], [-4.338, 6.136, -7.516], [-2.16, 9.162, -5.399], [-4.319, 4.581, -5.399], [-6.478, 9.162, -5.399], [-4.319, 10.689, -5.399], [-2.16, 3.054, -5.399], [0.0, 4.581, -5.399], [-4.319, 6.108, -3.239], [-2.16, 7.635, -3.239], [-8.638, 6.108, -3.239], [-6.478, 7.635, -3.239], [0.0, 6.108, -3.239], [-2.16, 1.527, -3.239], [-2.16, 9.162, -1.08], [-4.319, 4.581, -1.08], [-6.478, 9.162, -1.08], [-4.319, 10.689, -1.08], [-2.16, 3.054, -1.08], [0.0, 4.581, -1.08], [-4.319, 6.108, 1.08], [-2.16, 7.635, 1.08], [-8.638, 6.108, 1.08], [-6.478, 7.635, 1.08], [0.0, 6.108, 1.08], [-2.16, 1.527, 1.08], [-2.16, 9.162, 3.239], [-4.319, 4.581, 3.239], [-6.478, 9.162, 3.239], [-4.319, 10.689, 3.239], [-2.16, 3.054, 3.239], [0.0, 4.581, 3.239], [-4.319, 6.108, 5.399], [-2.16, 7.635, 5.399], [-8.638, 6.108, 5.399], [-6.478, 7.635, 5.399], [0.0, 6.108, 5.399], [-2.16, 1.527, 5.399], [-2.176, 9.159, 7.529], [-2.162, 3.077, 7.531], [-4.333, 10.678, 7.554], [-6.478, 9.149, 7.553], [-4.33, 4.564, 7.572], [0.007, 4.584, 7.576], [4.228, 6.15, 9.638], [0.001, 6.19, 9.658], [-6.474, 7.533, 9.7], [-4.298, 6.026, 9.748], [-2.2, 7.679, 9.738], [-2.187, 1.608, 9.752], [-6.338, 9.044, 11.798], [0.06, 4.53, 11.793], [-4.454, 10.864, 11.869], [-2.268, 9.266, 11.9], [-2.149, 3.092, 11.929], [-4.274, 4.643, 12.107], [-3.193, 6.826, 13.443], [2.7, 6.127, 13.658], [0.049, 5.81, 13.878], [-5.606, 7.903, 14.323], [-1.83, 2.431, 14.502], [-0.419, 8.747, 14.66], [-2.619, 10.388, 14.796], [0.788, 3.323, 15.097], [-6.121, 6.037, 16.452], [-4.029, 9.085, 16.472], [-3.916, 4.428, 16.7], [-1.738, 7.494, 16.723], [2.429, 4.561, 16.897], [0.349, 1.46, 16.999], [-2.875, 10.581, 18.652], [-4.979, 7.505, 18.654], [-2.783, 5.925, 18.61], [-0.661, 9.024, 18.673], [3.56, 6.028, 18.832], [1.467, 2.965, 18.895], [-0.671, 4.455, 18.99], [1.452, 7.533, 18.998], [-3.937, 9.043, 20.783], [0.385, 5.998, 20.982], [-6.091, 5.994, 20.77], [-1.774, 2.941, 20.976], [-3.924, 4.48, 20.718], [0.377, 1.402, 20.871], [-1.784, 7.507, 20.716], [2.559, 4.49, 20.886], [-2.863, 5.998, 22.801], [1.463, 2.942, 22.897], [-0.707, 9.06, 22.777], [3.619, 6.002, 22.935], [1.461, 7.54, 22.982], [-2.862, 10.589, 22.751], [-0.7, 4.47, 22.974], [-5.025, 7.517, 22.764], [-1.769, 2.951, 24.985], [-6.107, 5.987, 24.773], [0.379, 5.999, 24.958], [-3.942, 9.053, 24.747], [2.522, 4.444, 24.976], [-1.776, 7.539, 24.794], [0.406, 1.445, 24.974], [-3.942, 4.467, 24.827]]}, "structure_relaxed_in_r2scan": {"lattice_angstrom": [[4.319, 6.108, 0.0], [-8.638, 6.108, 0.0], [-1.662, -0.285, 45.338]], "species": ["S", "Er", "Er", "S", "Er", "S", "Er", "S", "S", "S", "S", "S", "Er", "Er", "Er", "Er", "As", "In", "As", "As", "In", "As", "As", "In", "In", "In", "As", "As", "In", "As", "In", "As", "In", "As", "In", "As", "In", "As", "In", "In", "As", "In", "As", "In", "As", "In", "As", "In", "As", "In", "As", "In", "As", "In", "As", "In", "As", "In", "As", "In", "As", "In", "As", "In", "As", "In", "As", "In", "As", "In", "As", "In", "As", "In", "As", "In", "In", "As", "In", "As", "As", "In", "In", "As", "In", "As", "As", "In", "As", "As", "In", "In", "As", "In", "In", "As", "As", "As", "Er", "S", "Er", "Er", "Er", "S", "S", "S", "S", "S", "S", "Er", "Er", "Er", "Er", "S", "S", "Er", "Er", "Er", "Er", "S", "S", "S", "S", "Er", "Er", "Er", "Er", "S", "S", "S", "S", "Er", "Er", "Er", "Er", "S", "S", "S", "S"], "cartesian_positions_angstrom": [[-3.343, 7.806, -18.739], [-1.196, 6.298, -18.709], [-3.391, 3.201, -18.697], [-5.549, 4.74, -18.66], [-7.688, 6.304, -18.518], [-1.228, 1.692, -18.496], [-5.474, 9.276, -18.403], [0.992, 4.756, -18.481], [-2.327, 4.78, -16.926], [-6.6, 7.739, -16.608], [-0.318, 7.914, -16.687], [-4.354, 10.87, -16.555], [-0.126, 3.222, -16.578], [1.964, 6.313, -16.516], [-1.607, 10.252, -15.939], [-1.841, 6.33, -14.867], [0.579, 4.846, -14.346], [-2.149, 2.666, -14.209], [-3.082, 8.757, -14.097], [-3.975, 4.675, -14.055], [-5.523, 9.829, -13.353], [-2.246, 7.66, -12.038], [-6.524, 7.622, -12.039], [4.198, 6.018, -11.948], [0.112, 6.145, -11.962], [-4.405, 6.029, -11.878], [-2.127, 1.62, -11.779], [0.025, 4.607, -9.783], [-6.486, 9.065, -9.792], [-4.327, 10.657, -9.705], [-2.147, 9.179, -9.752], [-4.327, 4.601, -9.67], [-2.155, 3.119, -9.649], [-2.146, 7.63, -7.592], [0.02, 6.102, -7.581], [-6.497, 7.644, -7.561], [-4.311, 12.192, -7.561], [2.18, 7.636, -7.547], [-4.332, 6.133, -7.534], [-2.16, 9.162, -5.399], [-4.319, 4.581, -5.399], [-6.478, 9.162, -5.399], [-4.319, 10.689, -5.399], [-2.16, 3.054, -5.399], [0.0, 4.581, -5.399], [-4.319, 6.108, -3.239], [-2.16, 7.635, -3.239], [-8.638, 6.108, -3.239], [-6.478, 7.635, -3.239], [0.0, 6.108, -3.239], [-2.16, 1.527, -3.239], [-2.16, 9.162, -1.08], [-4.319, 4.581, -1.08], [-6.478, 9.162, -1.08], [-4.319, 10.689, -1.08], [-2.16, 3.054, -1.08], [0.0, 4.581, -1.08], [-4.319, 6.108, 1.08], [-2.16, 7.635, 1.08], [-8.638, 6.108, 1.08], [-6.478, 7.635, 1.08], [0.0, 6.108, 1.08], [-2.16, 1.527, 1.08], [-2.16, 9.162, 3.239], [-4.319, 4.581, 3.239], [-6.478, 9.162, 3.239], [-4.319, 10.689, 3.239], [-2.16, 3.054, 3.239], [0.0, 4.581, 3.239], [-4.319, 6.108, 5.399], [-2.16, 7.635, 5.399], [-8.638, 6.108, 5.399], [-6.478, 7.635, 5.399], [0.0, 6.108, 5.399], [-2.16, 1.527, 5.399], [-2.154, 9.147, 7.566], [-2.156, 3.079, 7.556], [-4.312, 10.693, 7.56], [-6.465, 9.152, 7.586], [-4.322, 4.586, 7.563], [0.019, 4.596, 7.585], [4.255, 6.121, 9.707], [0.015, 6.191, 9.711], [-6.462, 7.567, 9.733], [-4.264, 6.062, 9.759], [-2.162, 7.709, 9.766], [-2.162, 1.606, 9.755], [-6.24, 9.095, 11.861], [0.087, 4.512, 11.843], [-4.354, 10.911, 11.966], [-2.193, 9.227, 12.047], [-2.174, 3.128, 11.943], [-4.253, 4.741, 12.084], [-3.043, 6.726, 13.614], [2.707, 6.121, 13.768], [0.036, 5.732, 13.958], [-5.571, 7.871, 14.373], [-1.882, 2.48, 14.512], [-0.489, 8.664, 14.761], [-2.623, 10.356, 14.857], [0.805, 3.267, 15.111], [-6.124, 6.021, 16.464], [-4.039, 9.074, 16.516], [-3.956, 4.447, 16.755], [-1.787, 7.502, 16.833], [2.428, 4.514, 16.916], [0.367, 1.428, 16.993], [-2.893, 10.577, 18.664], [-5.011, 7.502, 18.681], [-2.82, 5.926, 18.654], [-0.68, 9.041, 18.704], [3.545, 6.02, 18.808], [1.444, 2.953, 18.873], [-0.696, 4.453, 18.924], [1.434, 7.532, 18.922], [-3.958, 9.053, 20.734], [0.374, 5.995, 20.818], [-6.123, 5.988, 20.726], [-1.792, 2.937, 20.816], [-3.946, 4.472, 20.703], [0.355, 1.404, 20.8], [-1.798, 7.513, 20.69], [2.533, 4.483, 20.804], [-2.881, 6.005, 22.704], [1.464, 2.935, 22.757], [-0.73, 9.056, 22.694], [3.618, 5.985, 22.773], [1.448, 7.526, 22.845], [-2.873, 10.581, 22.711], [-0.709, 4.468, 22.844], [-5.037, 7.508, 22.712], [-1.787, 2.942, 24.898], [-6.111, 5.986, 24.727], [0.366, 6.006, 24.877], [-3.95, 9.042, 24.678], [2.517, 4.452, 24.815], [-1.788, 7.524, 24.667], [0.388, 1.429, 24.807], [-3.948, 4.459, 24.687]]}}], "notes_on_the_results": {"notes": ["at electron barriers under 0.11 eV the Fermi level is inside r²SCAN's own conduction band, whose electrons may hold the barrier up", "the search could add or remove atoms at the chemical potentials given, as if from a reservoir, and the interface energy includes what that gained; had the two crystals been their only source, with pure elements left over, the same cells would give 0.69 J/m², or less if those elements reacted in turn"]}, "run_times": ["structure search with the learned potential PET-MAD (139 atoms): 532 s on 16 vCPUs (AMD EPYC).", "r²SCAN relaxation in our DFT code (139 atoms): 283 s on 16 vCPUs (AMD EPYC).", "r²SCAN single point in our DFT code (139 atoms): 722 s on 60 vCPUs (Intel Xeon)."]}